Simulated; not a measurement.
{"formula": "RuGe", "space_group": "P2_13", "property": "spin–orbit splittings at the band edges", "method": {"name": "r²SCAN with spin–orbit coupling", "program": "dft", "known_error": "In our tests on 11 semiconductors with no atom heavier than tellurium, r²SCAN's split-off energies were typically 5% under the measured ones (in Carrier and Wei, arXiv:cond-mat/0403409), while its gaps are usually too narrow, and its spin splittings have had only one test against measurement (Sakano et al., arXiv:1205.3005)."}, "notes": ["The bands, and so the gap, were made self-consistent with spin–orbit coupling, with no atom moved.", "Coordinates of k are in the reciprocal axes of the conventional cell.", "The remaining notes are on the crystal's structure and ground state.", "In an intermetallic compound, boride, carbide or silicide of a transition metal, the gap in r²SCAN can be too wide as well as too narrow."], "caution": "Some of these results are doubtful; see the notes after them.", "values": {"r²SCAN_gap_without_the_coupling_eV": 0.18, "r²SCAN_gap_with_the_coupling_eV": 0.11, "valence_top_at": "near k = (0.22, 0, 0)", "conduction_bottom_at": "near k = (0.34, 0.17, 0)", "valence_spin_splitting_meV": 68, "conduction_spin_splitting_meV": 72}, "measured": ["The measured band gap is 0.15 eV, at an unstated temperature, from transport properties, taken here to be of the form with space group P2_13 (Hohl et al., Journal of Alloys and Compounds, 1998).", "A measured gap includes the effects of vibrations and of spin–orbit coupling, which usually narrow it, and an optical one is lower again by the exciton's binding. Where the gap is indirect, a value that isn't said to be direct or indirect may be the lowest direct gap.", "Measured: band gap 0.15 eV (B20 cubic, ceramic, electrical resistivity)."], "structure": {"cell": {"a": 4.854}, "sites": [["Ru", "4a", 0.3727, 0.3727, 0.3727], ["Ge", "4a", 0.6639, 0.6639, 0.6639]], "relaxed_in": "r²SCAN", "starting_structure": "a calculated one from the Materials Project"}, "ground_state": {"method": "r²SCAN", "program": "dft", "energy_above_hull_meV_per_atom": 7, "magnetic_order": "none"}, "notes_on_the_results": {"notes": ["In so narrow a gap the coupling may have inverted the bands, which this calculation doesn't check.", "Without the coupling, neither edge is a threefold level that lies clear of the other bands, so no split-off energy is given.", "Spins at the valence edge: the band's two branches lie 68 meV apart. The edge is a valley away from the k-points at which time reversal makes them meet, so it has no Rashba coefficient. Of such points the band comes nearest to the edge at X, 135 meV lower, near which its branches part by 2αk, with α of 0.55 eV Å along [1 0 0] and next to nothing across it.", "Spins at the conduction edge: the band's two branches lie 72 meV apart. The edge is a valley away from the k-points at which time reversal makes them meet, so it has no Rashba coefficient. Of such points the band comes nearest to the edge at X, 27 meV higher, near which its branches part by 2αk, with α of 0.53 eV Å along [1 0 0] and next to nothing across it.", "The remaining notes are on the crystal's structure and ground state.", "Learned potentials relaxed some other structures of this formula and put them higher, and DFT didn't calculate them, so one may still be lower."]}, "run_times": {"this_property": ["r²SCAN+SOC single point with band energies (8 atoms, 128 k-points, with a search for the band edges): 47 s on 16 vCPUs (AMD EPYC)."]}}